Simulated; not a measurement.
{"formula": "Y4PdPt5", "space_group": "C2/m", "property": "electric field gradients and quadrupole couplings", "method": {"name": "r²SCAN", "program": "our DFT code", "known_error": "These runs use's own PAW data, which differ from the ground state's."}, "notes": ["The gradients are for atoms at rest. Vzz is the tensor's principal value of largest size. A coupling is the size of eQVzz/h, for the isotope's tabulated quadrupole moment Q (Stone, IAEA, INDC(NDS)-0833, 2021). A site's number counts its element's sites in the structure's order.", "Spin–orbit coupling is left out, which can move the gradients at and beside Pt. In our tests it moved some heavy elements' by next to nothing, and Bi's in Bi₂Se₃ by over half."], "caution": "Some of these results are doubtful; see the notes after them.", "structure": {"cell": {"a": 16.773, "b": 4.389, "c": 5.607, "beta": 98.52}, "sites": [["Y", "4i", 0.1708, 0, 0.3274], ["Y", "4i", 0.3901, 0, 0.2045], ["Pd", "2a", 0, 0, 0], ["Pt", "2c", 0, 0, 0.5], ["Pt", "4i", 0.2317, 0, 0.8408], ["Pt", "4i", 0.4397, 0, 0.7266]], "relaxed_in": "r²SCAN", "starting_structure": "a calculated one from the Alexandria database"}, "values": {"sites": {"Y1": {"Vzz_1e21_V_per_m2": -2.85, "asymmetry": 0.94}, "Y2": {"Vzz_1e21_V_per_m2": -3.54, "asymmetry": 0.99}, "Pd": {"Vzz_1e21_V_per_m2": 7.95, "asymmetry": 0.71, "isotope": "105Pd", "quadrupole_coupling_size_MHz": 127, "highest_NQR_line_MHz": 35.2}, "Pt1": {"Vzz_1e21_V_per_m2": 21.2, "asymmetry": 0.41, "Vzz_axis": "at 70° to its shortest bond (to Pd)"}, "Pt2": {"Vzz_1e21_V_per_m2": 16.4, "asymmetry": 0.51, "Vzz_axis": "at 89° to its shortest bond (to Pt)"}, "Pt3": {"Vzz_1e21_V_per_m2": -27.0, "asymmetry": 0.68, "Vzz_axis": "along b"}}}, "ground_state": {"method": "r²SCAN", "program": "our DFT code", "energy_above_hull_meV_per_atom": 6, "magnetic_order": "none"}, "notes_on_the_results": {"notes": ["By Löwdin's projections in our DFT code, Pt1's d orbitals hold 9.08 electrons, and dxy + dx²−y² − (dxz + dyz)/2 − dz² is −0.10, with z along the axis of Vzz; Pt2's d orbitals hold 9.10 electrons, and dxy + dx²−y² − (dxz + dyz)/2 − dz² is −0.04, with z along the axis of Vzz; Pt3's d orbitals hold 9.04 electrons, and dxy + dx²−y² − (dxz + dyz)/2 − dz² is +0.03, with z along the axis of Vzz. These counts move charge from anions to cations, so they compare only between sites with like neighbours, and to about 0.03 electron. A positive imbalance makes Vzz more positive, but uneven p orbitals, which aren't counted, often outweigh it.", "The gradient at Pd, Pt1, Pt2 and Pt3 is what is left of large parts that cancel. In our repeats of gradients over 0.3 × 10²¹ V/m² that passed our other checks, our DFT code's and VASP's sizes differed by over a quarter at 3 of 36 sites of Pd.", "At Y1, Y2 and Pd, a coarser mesh of k-points may change the gradient by up to a quarter, or by 0.04 × 10²¹ V/m² where it is small.", "We haven't compared a gradient at Pt1, Pt2 and Pt3 with measurement, so the known error doesn't cover it.", "Where the asymmetry is near 1, Vzz's sign and axis say little."]}, "run_times": {"this_property": ["Our DFT code, r²SCAN single point with electric field gradients (10 atoms, 1,920 k-points): 40 s on 16 vCPUs (Intel Xeon).", "Our DFT code, r²SCAN single point with electric field gradients on a coarser k-mesh as a check (10 atoms, 972 k-points): 2.2 min on 4 vCPUs (Intel Xeon).", "Our DFT code, r²SCAN single point (10 atoms, 480 k-points): 17 s on 16 vCPUs (AMD EPYC).", "Together these used 24 vCPU-minutes."]}}